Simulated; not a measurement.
{"formula": "Hf5Al3", "space_group": "P6_3/mcm", "property": "phonon-limited electrical resistivity", "method": {"name": "An attempt at harmonic phonons and their coupling to each spin's electrons by linear response in PBEsol, without spin–orbit coupling", "program": "dft", "known_error": "It leaves out magnons and disorder of the spins, and in our tests it gave 0.24 to 0.79 times the measured resistivities of seven magnets that are ordered at 300 K, and Fe's current a polarisation of 21%, against 77% measured in a film (arXiv:2412.20531)."}, "notes": ["It's in PBEsol since we don't run r²SCAN's linear response on magnets."], "caution": "The crystal's structure or ground state is in some doubt; see the notes after the results.", "structure": {"cell": {"a": 8.088, "c": 5.683}, "sites": [["Hf", "4d", "1/3", "2/3", 0], ["Hf", "6g", 0.239, 0, 0.25], ["Al", "6g", 0.6037, 0, 0.25]], "relaxed_in": "r²SCAN", "starting_structure": "a calculated one from the Materials Project"}, "values": {"resistivity_300K_microohm_cm": null}, "ground_state": {"method": "r²SCAN", "program": "dft", "energy_above_hull_meV_per_atom": 49, "magnetic_order": "ferromagnetic", "kind_of_order_is_decided_in_this_method": false}, "notes_on_the_results": {"notes": ["No value is given. PBEsol loses its moments, so the response would be of another state than the ground state's. Either state may be the real one.", "The remaining notes are on the crystal's structure and ground state.", "Learned potentials relaxed some other structures of this formula and put them higher, and DFT didn't calculate them, so one may still be lower.", "The magnetic order is undecided, since the lowest states are too close to rank with confidence. DFT often gives a metal weak moments that the real one lacks, so this one's may not be real."]}, "run_times": {"this_property": ["PBEsol single point, 3 runs (16 atoms): from 17 s (36 k-points, spin-polarised) to 50 s (324 k-points, spin-polarised) on 4 vCPUs (AMD EPYC), summing to 92 s.", "PBEsol relaxation (16 atoms, 175 k-points, 5 steps): 12 s on 16 vCPUs (AMD EPYC).", "Together these used 9.3 vCPU-minutes."]}}